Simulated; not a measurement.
{"formula": "Sc3In3TiS8", "space_group": "R-3m", "property": "relaxed structure and formation energy", "method": {"name": "r²SCAN", "program": "dft", "known_error": "On compounds other than oxides and halides in our tests, it missed measured formation enthalpies by 0.06 eV per atom and volumes by 1.6% on average. Its competing phases and elements may have used any of our builds. Put on one zero, their energies agreed within 0.13 meV per atom in nine of ten, but about one magnetic run in fifty ended in another state."}, "notes": ["A learned potential took the relaxation's first steps, and DFT finished it. No distortion of lower symmetry was looked for, except any that an order of spins or orbitals brings, so the crystal may be unstable against one.", "The hull is built from a list of measured and predicted phases of these elements, in the same method. Most of those were relaxed by a learned potential and then loosely by DFT, which in a few left the potential's cell as it was.", "In our tests the cohesive energies of 22 transition metals missed by 0.4 eV per atom on average, and a compound carries its elements' errors in proportion.", "A label such as S1 counts that element's sites, in the structure's order.", "Our list of phases has no other structure of this formula, so none was compared."], "caution": "Some of these results are doubtful; see the notes after them.", "values": {"formation_energy_eV_per_atom": -1.505, "energy_above_hull_meV_per_atom": 56, "cohesive_energy_eV_per_atom": 4.68, "band_gap_eV": 0.0, "states_at_fermi_level_per_eV_per_atom": 0.02, "unenhanced_sommerfeld_coefficient_mJ_per_K2_per_mol_of_atoms": 0.06, "density_g_per_cm3": 3.76, "volume_Å3_per_atom": 23.06, "magnetic_order": "none", "dimensions_of_bonding": 3, "is_polar": false, "nearest_neighbours_Å": {"Ti–S": 2.47, "Sc–S": 2.56, "In–S": 3.08}, "neighbours": {"Sc": "6 S (2 at 2.56 and 4 at 2.59 Å) [ScS₆ octahedron, angles 84 to 96°]", "In": "6 S (4 at 3.08 and 2 at 3.10 Å) and 4 In at 3.68 Å", "Ti": "6 S at 2.47 Å [TiS₆ octahedron]", "S1": "3 Sc at 2.56 Å and 3 In at 3.10 Å", "S2": "1 Ti at 2.47 Å, 2 Sc at 2.59 Å and 2 In at 3.08 Å"}, "shortest_distances_of_other_pairs_Å": {"Sc–Sc": 3.68, "Sc–Ti": 3.68}, "lowest_mixture_of_other_formulas": [{"formula": "Sc2S3", "space_group": "Fddd", "share_of_atoms": 0.5, "formation_energy_eV_per_atom": -2.197, "structure_is_from": "the Materials Project"}, {"formula": "InS", "space_group": "P6_3/mmc", "share_of_atoms": 0.289, "formation_energy_eV_per_atom": -0.707, "structure_is_by_analogy": true}, {"formula": "Ti3S4", "space_group": "P6_3/m", "share_of_atoms": 0.156, "formation_energy_eV_per_atom": -1.663, "structure_is_by_analogy": true}, {"formula": "In", "share_of_atoms": 0.056}], "energy_above_that_mixture_meV_per_atom": 56}, "structure": {"cell": {"a": 7.357, "c": 22.138}, "sites": [["Sc", "9d", 0.5, 0, 0.5], ["In", "9e", 0.5, 0, 0], ["Ti", "3b", 0, 0, 0.5], ["S", "6c", 0, 0, 0.2313], ["S", "18h", 0.1592, 0.8408, 0.5638]], "relaxed_in": "r²SCAN", "before_relaxation": {"source": "a calculated one from the Alexandria database", "space_group": "R-3m", "cell": {"a": 7.369, "c": 22.24}, "sites": [["Sc", "9d", 0.5, 0, 0.5], ["In", "9e", 0.5, 0, 0], ["Ti", "3b", 0, 0, 0.5], ["S", "6c", 0, 0, 0.2314], ["S", "18h", 0.1591, 0.8409, 0.5638]]}}, "notes_on_the_results": {"notes": ["The states at the Fermi level are averaged over about 0.1 eV. Its bands overlap so little that this average may be what gives it most of them, so they and the Sommerfeld coefficient are only rough.", "Through its 6 S, Sc shares edges with 4 Sc, 4 In and 2 Ti, and corners with 6 In. Through its 6 S, In shares edges with 4 Sc, 4 In and 2 Ti, and corners with 6 Sc. Through its 6 S, Ti shares edges with 6 Sc and 6 In.", "The formation energy is relative to hcp Sc (ferromagnetic in r²SCAN, unlike the real metal; the moments lower that metal by about 40 meV per Sc atom), tetragonal In, ω-Ti (lower in r²SCAN than its usual form) and orthorhombic S₈.", "The InS in the mixture lies 5 meV per atom below a measured form, which is in space group Pnnm (COD 1540925).", "No lower state came from starting with parallel spins.", "Any gap is under 0.05 eV, as the valence and conduction bands touch or nearly do.", "Its bands, in r²SCAN, touch or overlap only slightly, and that functional can close a real gap."]}, "run_times": {"relaxation_and_ground_state": ["The learned potential PET-MAD, first guess at the structure, which DFT may not use (15 atoms): 18 s on 4 vCPUs (AMD EPYC).", "r²SCAN single point, 4 runs (15 atoms): from 11 s (100 k-points, light settings) to 18 s (100 k-points, spin-polarised, light settings) on 4 vCPUs (AMD EPYC), summing to 57 s.", "r²SCAN relaxation, 3 runs (15 atoms): from 9 s (4×4×4 k-mesh, 6 steps) to 14 s (320 k-points, 3 steps) on 16 vCPUs (AMD EPYC), summing to 33 s.", "r²SCAN single point with band energies, 2 runs (15 atoms, 162 k-points): 13 s (bands at 92 k-points) and 23 s (bands at 265 k-points) on 16 vCPUs (AMD EPYC).", "r²SCAN single point with band energies, 2 runs (15 atoms, 162 k-points): 14 s (bands at 8 k-points) and 16 s (bands at 15 k-points) on 4 vCPUs (AMD EPYC).", "Together these used 25 vCPU-minutes."]}}